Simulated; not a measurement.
{"formula": "ZrTiCu2", "space_group": "Fm-3m", "property": "relaxed structure and formation energy", "method": {"name": "r²SCAN", "program": "dft", "known_error": "On alloys and other crystals with few anions or none in our tests, it missed measured formation enthalpies by 0.05 eV per atom and volumes by 1.5% on average. Its competing phases and elements may have used any of our builds. Put on one zero, their energies agreed within 0.13 meV per atom in nine of ten, but about one magnetic run in fifty ended in another state."}, "notes": ["A learned potential took the relaxation's first steps, and DFT finished it. No distortion of lower symmetry was looked for, except any that an order of spins or orbitals brings, so the crystal may be unstable against one.", "The hull is built from a list of measured and predicted phases of these elements, in the same method. Most of those were relaxed by a learned potential and then loosely by DFT, which in a few left the potential's cell as it was.", "In our tests the cohesive energies of 22 transition metals missed by 0.4 eV per atom on average, and a compound carries its elements' errors in proportion.", "The states at the Fermi level are averaged over about 0.1 eV.", "The formation energy is relative to ω-Zr (lower in r²SCAN than its usual form), ω-Ti (lower in r²SCAN than its usual form) and fcc Cu.", "Our list of phases has no other structure of this formula, so none was compared.", "r²SCAN can give a metal moments that are too large, or that the real one lacks, and can choose the wrong order."], "structure": {"cell": {"a": 6.344}, "sites": [["Zr", "4a", 0, 0, 0], ["Ti", "4b", 0.5, 0.5, 0.5], ["Cu", "8c", 0.25, 0.25, 0.25]], "relaxed_in": "r²SCAN", "before_relaxation": {"source": "a calculated one from the Alexandria database", "space_group": "Fm-3m", "cell": {"a": 6.381}, "sites": [["Zr", "4a", 0, 0, 0], ["Ti", "4b", 0.5, 0.5, 0.5], ["Cu", "8c", 0.25, 0.25, 0.25]]}}, "values": {"formation_energy_eV_per_atom": -0.101, "energy_above_hull_meV_per_atom": 57, "cohesive_energy_eV_per_atom": 4.64, "band_gap_eV": 0.0, "states_at_fermi_level_per_eV_per_atom": 0.51, "unenhanced_sommerfeld_coefficient_mJ_per_K2_per_mol_of_atoms": 1.2, "density_g_per_cm3": 6.92, "volume_Å3_per_atom": 15.96, "magnetic_order": "ferromagnetic", "kind_of_order_is_decided_in_this_method": true, "net_moment_μB_per_formula_unit": 1.83, "dimensions_of_bonding": 3, "is_polar": false, "nearest_neighbours_Å": {"Ti–Cu": 2.75, "Zr–Cu": 2.75}, "neighbours": {"Zr": "8 Cu at 2.75 Å and 6 Ti at 3.17 Å", "Ti": "8 Cu at 2.75 Å and 6 Zr at 3.17 Å", "Cu": "4 Zr at 2.75 Å, 4 Ti at 2.75 Å and 6 Cu at 3.17 Å"}, "lowest_mixture_of_other_formulas": [{"formula": "Zr7Cu10", "space_group": "Cmce", "share_of_atoms": 0.607, "formation_energy_eV_per_atom": -0.183, "structure_is_from": "the Materials Project"}, {"formula": "Ti2Cu", "space_group": "I4/mmm", "share_of_atoms": 0.321, "formation_energy_eV_per_atom": -0.117, "structure_is_from": "the Materials Project"}, {"formula": "TiCu", "space_group": "P4/nmm", "share_of_atoms": 0.071, "formation_energy_eV_per_atom": -0.143, "structure_is_from": "the Materials Project"}], "energy_above_that_mixture_meV_per_atom": 57}, "run_times": {"relaxation_and_ground_state": ["The learned potential PET-MAD, first guess at the structure, which DFT may not use (4 atoms): 12 s on 4 vCPUs (AMD EPYC).", "r²SCAN single point, 8 runs: from 5 s (4 atoms, 9×9×9 k-mesh, light settings) to 38 s (8 atoms, 720 k-points, spin-polarised) on 4 vCPUs, summing to 1.8 min.", "r²SCAN single point, 2 runs (16 atoms, spin-polarised, light settings): 12 s (216 k-points) and 12 s (256 k-points) on 16 vCPUs (AMD EPYC).", "r²SCAN relaxation (4 atoms, 9×9×9 k-mesh, spin-polarised, 5 steps): 12 s on 4 vCPUs (Intel Xeon).", "r²SCAN relaxation, 2 runs (spin-polarised, 4 steps): 8 s (4 atoms, 15×15×15 k-mesh) and 11 s (8 atoms, 294 k-points) on 16 vCPUs (AMD EPYC).", "r²SCAN single point with band energies (4 atoms, 15×15×15 k-mesh, bands at 132 k-points, spin-polarised): 16 s on 4 vCPUs (AMD EPYC).", "Together these used 21 vCPU-minutes."]}}